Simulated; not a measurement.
{"formula": "Ra2LaNbO6", "space_group": "C2/m", "property": "spin–orbit splittings at the band edges", "method": {"name": "r²SCAN with spin–orbit coupling", "program": "dft", "known_error": "In our tests on 11 semiconductors with no atom heavier than tellurium, r²SCAN's split-off energies were typically 5% under the measured ones (in Carrier and Wei, arXiv:cond-mat/0403409), while its gaps are usually too narrow, and its spin splittings have had only one test against measurement (Sakano et al., arXiv:1205.3005)."}, "notes": ["The bands, and so the gap, were made self-consistent with spin–orbit coupling, with no atom moved.", "The crystal has an inversion, which with time reversal keeps every level twofold, so no band's spins are split.", "Coordinates of k are in the reciprocal axes of the conventional cell.", "The remaining notes are on the crystal's structure and ground state.", "Nearly all the compounds of Ra from which the hull is built are copies of like elements' compounds, so a missing competing phase is likelier than usual.", "In a wide-gap oxide of Ti, V, Nb, Ta, Mo or W, the gap in r²SCAN is typically 0 to 15% below the measured edge of absorption, by our tests."], "structure": {"cell": {"a": 10.702, "b": 6.176, "c": 6.214, "beta": 125.32}, "sites": [["Ra", "4i", 0.2492, 0, 0.7475], ["La", "2a", 0, 0, 0], ["Nb", "2d", 0, 0.5, 0.5], ["O", "4i", 0.2723, 0, 0.2298], ["O", "8j", 0.0223, 0.2707, 0.2955]], "relaxed_in": "r²SCAN", "starting_structure": "a guess, made by putting other elements into another crystal's structure, with its cell estimated from like compounds, by learned potentials and a fit to DFT's volumes"}, "values": {"r²SCAN_gap_without_the_coupling_eV": 3.51, "r²SCAN_gap_with_the_coupling_eV": 3.5, "valence_top_at": "near k = (0.66, 0.36, −0.6)", "conduction_bottom_at": "zone-boundary point k = (1, 0, 0)", "valence_spin_splitting_meV": 0, "valence_spin_splitting_coefficient_α_eV_Å": 0, "conduction_spin_splitting_meV": 0, "conduction_spin_splitting_coefficient_α_eV_Å": 0}, "ground_state": {"method": "r²SCAN", "program": "dft", "energy_above_hull_meV_per_atom": 0, "magnetic_order": "none"}, "notes_on_the_results": {"notes": ["Without the coupling, neither edge is a threefold level that lies clear of the other bands, so no split-off energy is given."]}, "run_times": {"this_property": ["r²SCAN+SOC single point with band energies (10 atoms, 60 k-points, with a search for the band edges over many further k-points): 5.4 min on 16 vCPUs (Intel Xeon)."]}}